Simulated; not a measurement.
{"formula": "SiO2", "space_group": "P3_221", "property": "point defect", "of": {"defect": "interstitial Pd"}, "method": {"name": "DD-RSH-CAM supercell at one k-point, with the atoms relaxed from where r²SCAN left them after a search in PBEsol, and corrected for its size", "program": "VASP 6.6.1, with our DFT code for the band gap and the permittivities, and pydefect 0.10.1 for the correction", "known_error": "Only four levels of V to Ni in semiconductors were checked, which were 0.5 eV from measured ones on average and up to 1.2; those tests had no relaxation in the hybrid and no 4d or 5d guest. This method failed a later check on impurities of many sorts, though it would have passed without the cases in Ge. It missed 6 of 24 measured levels, and we allowed at most a fifth. With each missed one put at a band edge, it was off by 19% of the gap on average, and a guess of mid-gap by 28%. That leaves out 82 more, which it hadn't settled or hadn't been run for. Of the 17 in hosts other than Ge it missed 3, and was off by 14%, against that guess's 25%."}, "notes": ["Charges from +4 to −2 were calculated, in a supercell of 72 atoms whose images lie 9.8 Å apart. There, at one mean-value k-point, away from Γ, VASP relaxed 28 defect structures with PBEsol, and then, with r²SCAN, the best at each charge that the defect held. A relaxation stops, often at its first step in the second functional, once it is predicted to gain under 4 meV more in the first or 8 meV in the second, and that gain is counted. One that runs out of steps may have up to 50 meV left. The size correction (after Kumagai and Oba) uses a static permittivity of 4.4 to 4.6 by axis.", "Only its likeliest places were calculated, so a lower one may have been missed.", "The remaining notes are on the crystal's structure and ground state.", "The gap in r²SCAN is typically 20 to 30% too narrow, by our tests."], "caution": "Some of these results are doubtful; see the notes after them.", "values": {"stable_charges": null, "transition_levels": null}, "structure": {"cell": {"a": 4.923, "c": 5.418}, "sites": [["Si", "3a", 0.4693, 0, "2/3"], ["O", "6c", 0.1448, 0.7315, 0.5483]], "relaxed_in": "r²SCAN", "starting_structure": "a measured one from the Crystallography Open Database"}, "ground_state": {"method": "r²SCAN", "program": "our DFT code", "energy_above_hull_meV_per_atom": 0, "magnetic_order": "none"}, "notes_on_the_results": {"notes": ["VASP then relaxed the perfect cell and seven of the defect's structures in DD-RSH-CAM, on the same lattice. The perfect cell's atoms moved by up to 0.12 Å, which gained 1.12 eV, and the defect's structures were given the same moves beforehand. The valence-band top is the perfect cell's highest level, moved by r²SCAN's step from its k-point to the true top. The gap of 10.94 eV is DD-RSH-CAM's by our DFT code on r²SCAN's structure, plus the 0.09 eV by which relaxing widened it at the cell's k-point. DD-RSH-CAM's share of exact exchange falls from 100% at short range to 42% at long range, which is the inverse of the crystal's electronic permittivity, and is half way between at 0.3 Å.", "With r²SCAN, VASP also ran the states that are stable or nearly so in a larger supercell, of 162 atoms whose images lie 13.8 Å apart, but at a charge of +3, a carrier that was held in the first cell didn't stay localised there. So they all keep the first cell's energies, of which that state's is less sure than usual.", "Its levels in DD-RSH-CAM aren't settled, since not every run finished soundly.", "Counting from the valence-band top, the study from r²SCAN's energies, in HSE06's gap of 7.8 eV, has (+2/+1) at 0.93 eV; (+1/0) at 4.35 eV; (0/−1) at 6.38 eV; (−1/−2) at 6.75 eV. That puts (+2/+1) 6.85 eV, (+1/0) 3.43 eV, (0/−1) 1.40 eV and (−1/−2) 1.03 eV below HSE06's conduction-band bottom.", "These further numbers aren't settled. By DD-RSH-CAM's own states, at +3, +2, +1, 0, −1 and −2, (+3/+2) lies 0.70 eV above the valence-band top, (+2/+1) lies 2.33 eV above the valence-band top, (+1/0) lies 3.99 eV below the conduction-band bottom, (0/−1) lies 1.87 eV below the conduction-band bottom and (−1/−2) lies 1.61 eV below the conduction-band bottom.", "The functionals r²SCAN and HSE06 agree that this defect can turn positive (a donor level) or negative (an acceptor level), and that it is stable at a charge of +2, +1, 0, −1 and −2. A level counts here however deep it is, and needn't dope the crystal. Further charges may be stable in HSE06. The defect has no settled list of charges in DD-RSH-CAM. Of the levels that can be compared, (+2/+1) differs most: r²SCAN and HSE06 put it 12% and 10% of the way up their gaps, and differ by 2% of the gap. Levels that aren't settled in DD-RSH-CAM are left out of this comparison, and the functionals may differ more on those. These results aren't independent: each hybrid starts from r²SCAN's structures and spins and tries no other charge, and r²SCAN takes HSE06's band edges.", "Across a series of dopants between the atoms in this crystal, r²SCAN and HSE06 agree on the trend of the levels that both give as values. Among 7 dopants, 26 pairs of those levels have the same charges and lie at least 5% of the gap apart in some functional, and both put 26 of these pairs in the same order. That leaves out any level that one of them doesn't settle, on which they may agree less. On whether a dopant can turn positive, negative, both or neither anywhere in the gap, they agree for 8 of the 8 whose stable charges both give. DD-RSH-CAM has too few of those levels to be compared."]}, "run_times": {"this_property": ["Our DFT code, r²SCAN DFPT permittivity and Born charges with their ground state (9 atoms, 5×5×5 k-mesh, further k-points of its own for the field's response): 7 s on 4 vCPUs (AMD EPYC 9R45).", "Our DFT code, RPA@r²SCAN dielectric matrix at one q-point with its ground state (9 atoms, 9 k-points, 1,021 empty bands, 150 eV screening cutoff): 10 s on 16 vCPUs (AMD EPYC).", "Our DFT code, DD-RSH-CAM single point (9 atoms, 4×4×4 k-mesh): 12 s on 16 vCPUs (AMD EPYC).", "Our DFT code, DD-RSH-CAM's screened stand-in single point with band energies (9 atoms, 4×4×4 k-mesh, bands at 3 k-points): 17 s on 16 vCPUs (AMD EPYC).", "Our DFT code, r²SCAN single point (9 atoms, 5×5×5 k-mesh): 3 s on 4 vCPUs (AMD EPYC).", "Our DFT code, HSE06 single point with band energies (9 atoms, 4×4×4 k-mesh, bands at 3 k-points): 11 s on 16 vCPUs (AMD EPYC).", "Our DFT code, r²SCAN single point with band energies (9 atoms, 180 k-points, bands at 4 k-points): 4 s on 4 vCPUs (AMD EPYC).", "Our DFT code, r²SCAN DFPT Γ-point phonons, permittivity and Born charges with their ground state (9 atoms, 5×5×5 k-mesh, further k-points of its own for the field's response): 11 s on 16 vCPUs (AMD EPYC).", "pydefect, finite-size charge corrections, 40 runs: 1 to 4 s each on 4 vCPUs, summing to 84 s.", "Its runs, timed or not, include those on the perfect crystal, and the semilocal search for the defect's structures."]}}